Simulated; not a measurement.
{"formula": "S4Br2O15", "space_group": "P1", "property": "refractive index and optical absorption", "method": {"name": "r²SCAN+rVV10 by independent particles, moved to HSE06's gap, without excitons, local fields, phonons or spin–orbit coupling", "program": "dft", "known_error": "In our tests on 54 crystals with direct gaps over 1.2 eV, it missed the refractive index measured below the gap by 3% on average, while Abbe numbers were about a quarter too high, and absorption near the edge was often only half the measured."}, "notes": ["Local fields would lower the index and the absorption most for light polarised perpendicular to its chains.", "Coordinates of k are in the reciprocal axes of the conventional cell.", "The remaining notes are on the crystal's structure and ground state.", "The gap in r²SCAN+rVV10 is typically 20 to 30% too narrow, by our tests."], "structure": {"cell": {"a": 5.322, "b": 6.574, "c": 8.725, "alpha": 95.52, "beta": 94.21, "gamma": 108.46}, "sites": [["S", "1a", 0, 0, 0], ["S", "1a", 0.1665, 0.5193, 0.6301], ["S", "1a", 0.5753, 0.0433, 0.4188], ["S", "1a", 0.8228, 0.5541, 0.058], ["Br", "1a", 0.2985, 0.9935, 0.725], ["Br", "1a", 0.5236, 0.5792, 0.3347], ["O", "1a", 0.0525, 0.0742, 0.161], ["O", "1a", 0.0817, 0.5449, 0.0397], ["O", "1a", 0.1713, 0.532, 0.4603], ["O", "1a", 0.2528, 0.9613, 0.9455], ["O", "1a", 0.3022, 0.3819, 0.6886], ["O", "1a", 0.3203, 0.0164, 0.4914], ["O", "1a", 0.3949, 0.7574, 0.7107], ["O", "1a", 0.4775, 0.8257, 0.2846], ["O", "1a", 0.5836, 0.3827, 0.0082], ["O", "1a", 0.6171, 0.2109, 0.3204], ["O", "1a", 0.7884, 0.0284, 0.5205], ["O", "1a", 0.7801, 0.7534, 0.9782], ["O", "1a", 0.84, 0.6353, 0.2377], ["O", "1a", 0.8834, 0.1002, 0.8912], ["O", "1a", 0.9132, 0.5159, 0.6755]], "relaxed_in": "r²SCAN+rVV10", "starting_structure": "a guess, made by putting other elements into another crystal's structure, and relaxing or resizing it with learned potentials"}, "values": {"refractive_index_at_long_wavelengths": 1.85, "electronic_permittivity": 3.42, "refractive_index_at_589_nm": 1.9, "refractive_index_at_589_nm_by_polarisation": {"at 48° from a": 1.68, "at 13° from b": 1.91, "at 34° from c": 2.08}, "birefringence_at_long_wavelengths": 0.351, "birefringence_at_589_nm": 0.406, "abbe_number": 23, "onset_of_direct_absorption_at_1_per_μm_eV": 4.12, "onset_above_band_gap_eV": 0.02, "onset_of_direct_absorption_at_10_per_μm_eV": 4.65, "direct_absorption_at_589_nm_per_μm": 0, "efficiency_of_an_ideal_solar_cell_0.5_μm_thick_by_direct_absorption_percent": 0.0}, "ground_state": {"method": "r²SCAN+rVV10", "program": "dft", "energy_above_hull_meV_per_atom": 37, "magnetic_order": "none"}, "notes_on_the_results": {"notes": ["Every transition is moved up by 1.20 eV, which makes the least direct gap 4.12 eV, as in HSE06. That is also its band gap, to within 0.02 eV.", "The transition across r²SCAN+rVV10's least direct gap, at the zone-boundary point k = (0, 0.5, −0.5), is weak: its Kane energy 2|p|²/m is 0.08 eV, as a mean over polarisations. The first transition at that point whose mean Kane energy is 1 eV or more lies 1.18 eV higher.", "Some polarisation reaches 1 per μm at 4.12 eV, and at 4.63 eV all of them do, a spread of 0.51 eV. The first polarisation lies at 38° from a and the last at 46° from a, 84° apart.", "Up to 11 eV, the mean ε₂, smoothed by 0.1 eV, has peaks of 4.0 at 4.9 eV, 4.2 at 5.4 eV and 3.3 at 6.8 eV.", "The onsets share the error of HSE06's gap. In our tests on crystals other than halides to which it gave 4 to 6 eV, HSE06 missed 14 measured band gaps by 0.4 eV on average, nearly always too narrow, and 28 edges of absorption by as much, either way."]}, "run_times": {"this_property": ["HSE06 single point with band energies (21 atoms, 40 k-points, bands at 8 k-points): 67 s on 16 vCPUs (Intel Xeon).", "r²SCAN+rVV10 single point with independent-particle optics (21 atoms, 72 k-points, 126 bands, k·p interpolation between the k-points): 56 s on 16 vCPUs (Intel Xeon).", "r²SCAN+rVV10 single point with independent-particle optics (21 atoms, 72 k-points, 1 k-point for the optics, 33 empty bands): 30 s on 16 vCPUs (Intel Xeon).", "Together these used 41 vCPU-minutes."]}}